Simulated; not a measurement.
{"step": "(Cp)* → cyclo[CCHCHCHCH]* + H*", "abbreviations": {"Cp": "cyclopentadienyl, C5H5"}, "face": "Al₃Ti(110)", "about": "Part of a network of reactions for the thermal atomic layer deposition of Al3Ti on itself. The slab was cut from the crystal at rev-vdW-DF2's lattice (a = 3.833, c = 8.610 Å), and is 8.1 Å thick, with its lowest 57% of atoms held and Al outermost. In rev-vdW-DF2 it had the lowest surface energy of 23 endings of 9 low-index faces that aren't polar, each in its smallest cell, at chemical potentials midway between those of the film's equilibria with its two neighbouring solids. In rev-vdW-DF2's tests of this slab with Cl, CO and an adatom, a finer k-mesh than the energies' moved an energy of adsorption by up to 0.03 eV (1.9%), a wider cell (where the site was the same) by 0.007 eV (0.5%), and more held layers by 0.07 eV (4.5%), where the percentages are of those energies' mean size.", "method": "Plane-wave PAW DFT in our DFT code. rev-vdW-DF2 made the structures and vibrations, from starts that learned potentials proposed, and r²SCAN+rVV10, optB88-vdW and RPBE are single points on those structures. optB88-vdW is close kin to rev-vdW-DF2, so their agreement shows little, and RPBE has no dispersion, so it binds large fragments too weakly. A star marks what is adsorbed. Each fragment is alone in its cell on a clean face, where a film that grows is crowded and rough. Energies are electronic, with no zero-point energy unless they say so. The slab is Al66Ti18, with its lowest 48 atoms held, in a cell of 1.40 nm² by 25 Å, with a dipole correction. Its k-mesh is 2×2 shifted for structures and 3×3 shifted for energies, which are extrapolated from a Gaussian smearing of 0.2 eV. Each energy had a search for lower electronic states. rev-vdW-DF2's also tested for a magnet, and the other methods have spin only where it found one. Wavenumbers are with the slab held still, so by the reduced mass the stretch of a bond to one of its atoms is too low, by up to about half where that atom is much the lighter. Reactants and products are each at their lowest found, and apart, from runs that aren't among those timed here. Atoms count as bonded within 1.22 times the sum of their covalent radii plus 0.1 Å, and hollows of different stacking aren't told apart.", "search": "The learned potential PET-MAD began 18 scans and 40 guesses with the bonds half made, and refined the lowest, which it also tried at 24 other places. Another learned potential climbed from 32 copies of the lowest tops. DFT tried 1 of the lowest paths, and a lower one may exist. Moves between sites and conformers are taken to be faster than the step. One calculator jumped between all these structures, which is the likely cause of any warning on its trajectory's energy.", "known_errors": ["Against 15 barriers of small molecules on Ru, Rh, Ir and NiAl, derived from measurements (three are those of functionals that match molecular beams, one of them RPBE), the mean absolute error was 0.41 eV (46% of the mean size) in rev-vdW-DF2, 0.50 (55%) in r²SCAN+rVV10, 0.35 (39%) in optB88-vdW and 0.16 (18%) in RPBE. On average rev-vdW-DF2 put the 7 from the gas 0.56 eV (77%) too low, the 5 splittings on the surface 0.29 eV (31%) too low and the 3 recombinations 0.28 eV (22%) too high. In rev-vdW-DF2, 29 differences between them of over 0.2 eV (0.87 on average) were 58% off, and 86% had the right sign. So rev-vdW-DF2 missed our pass mark (0.2 eV and 25%, with differences under 50% off and 85% right in sign). RPBE met it. Trends between faces are barely tested. No measured case had a halogen, a precursor or a large ligand, or was on Mo or a silicide.", "A random 162 steps were searched again on PET-MAD alone, about three times as hard and from another seed. In rev-vdW-DF2 its top was over 0.1 eV lower (about 14% of a typical barrier) in 24, and that much higher in 11. Only 10 of the lower ones were converged saddles that lead to the products, and those were at most 0.5 eV lower.", "As a test of the program alone, VASP made r²SCAN+rVV10 single points on the same structures for 1099 steps of smaller fragments without spin. Its barriers differed from our DFT code's by a mean 0.004 eV (0.6% of their mean size), and by at most 0.03."], "outcome": "The top is a saddle that was converged on DFT's forces, with a negative curvature along its mode. DFT relaxations from its two sides gave the structures before and after it. Those could stop at 0.05 eV/Å, so either may be a shelf and no true minimum.", "top_above_the_reactants_eV": {"rev-vdW-DF2": 1.02, "r²SCAN+rVV10": 1.0, "optB88-vdW": 1.1, "RPBE": 1.22, "range": "0.22 eV, 20% of their mean size (0.10 eV without RPBE)"}, "reaction_energy_eV": {"rev-vdW-DF2": 0.5, "r²SCAN+rVV10": 0.49, "optB88-vdW": 0.48, "RPBE": 0.67, "range": "0.19 eV, 36% of their mean size (0.02 eV without RPBE)", "signs": "agree"}, "rates": {"about": "By transition-state theory, at kT/h over the highest in free energy of the top and the two sides, with no tunnelling, diffusion or count of equivalent paths. Where two fragments meet, a constant is per site, and is to be multiplied by both coverages. The adsorbate's atoms vibrate harmonically on a rigid slab, with imaginary modes and those under 50 cm⁻¹ raised to that, which understates the entropy of what is loosely bound.", "°C": [200, 300, 400], "forward": {"rev-vdW-DF2_zero_point_change_to_the_top_eV": -0.22, "rev-vdW-DF2_prefactor_over_the_top_at_300_°C_per_s": "1.6e+12", "log10_rate_constant_per_s": {"rev-vdW-DF2": [3.6, 5.2, 6.3], "r²SCAN+rVV10": [3.8, 5.3, 6.4], "optB88-vdW": [2.7, 4.4, 5.6], "RPBE": [1.5, 3.4, 4.8], "range": [2.3, 1.9, 1.6], "range_without_RPBE": [1.1, 0.9, 0.8]}}, "backward": {"rev-vdW-DF2_zero_point_change_to_the_top_eV": -0.08, "rev-vdW-DF2_prefactor_over_the_top_at_300_°C_per_s": "6.0e+12", "log10_rate_constant_per_s": {"rev-vdW-DF2": [8.1, 9.0, 9.6], "r²SCAN+rVV10": [8.1, 9.0, 9.6], "optB88-vdW": [6.9, 8.0, 8.8], "RPBE": [7.8, 8.7, 9.4], "range": [1.2, 1.0, 0.8], "range_without_RPBE": [1.2, 1.0, 0.8]}}}, "in_rev-vdW-DF2": {"apart": {"(Cp)*": "C to 1 Al (×2)", "cyclo[CCHCHCHCH]*": "C to 2 Al; C to 1 Al", "H*": "H to 2 Al and 1 Ti"}, "along_the_path": {"before": {"eV_against_the_top_on_the_structures_mesh": -1.08, "parting_C9–H10_Å": 1.09, "bonded": "C to 1 Al (×2)"}, "top": {"eV_against_the_top_on_the_structures_mesh": 0.0, "parting_C9–H10_Å": 1.64, "bonded": "C to 1 Al (×2); C to 2 Al and 1 Ti; H to 1 Ti"}, "after": {"eV_against_the_top_on_the_structures_mesh": -0.16, "parting_C9–H10_Å": 2.26, "bonded": "C to 1 Al (×2); C to 2 Al and 1 Ti; H to 2 Al and 1 Ti"}}, "at_the_top": {"bonds_to_the_slab_Å": {"C1–Al(s)": [2.16], "C7–Al(s)": [2.16], "C9–Al(s)": [2.29, 2.29], "C9–Ti(s)": [2.35], "H10–Ti(s)": [1.9]}, "own_bonds_Å": {"C1–C3": 1.44, "C3–C5": 1.38, "C5–C7": 1.44, "C1–C9": 1.47, "C7–C9": 1.47}, "bader_charge_e": -2.01, "bader_charges_e": {"C1": -0.4, "C3": -0.04, "C5": -0.04, "C7": -0.41, "C9": -0.72}, "work_function_eV": {"clean": 4.3, "with_it": 4.14}, "d_band_centre_of_the_bonded_atoms_when_clean_eV": 1.23, "largest_move_of_a_slab_atom_Å": 0.15, "wavenumbers_cm-1": "896i 89 93 180 187 209 315 418 580 606 662 694 744 804 818 880 947 1014 1037 1087 1103 1236 1243 1285 1369 1454 3041 3043 3114 3132", "structure_Å": "C1 0.00 0.00 1.91; H2 -0.98 -0.47 1.79; C3 0.46 0.54 3.16; H4 -0.19 0.87 3.97; C5 1.84 0.54 3.16; H6 2.48 0.87 3.97; C7 2.30 0.00 1.91; H8 3.28 -0.47 1.79; C9 1.15 -0.39 1.09; H10 1.15 -1.95 0.59; Al(s) -0.27 1.09 0.08; Al(s) 2.58 1.10 0.08; Ti(s) 1.15 -1.15 -1.13"}}, "run_times": ["a search for a fragment's poses with the learned potential PET-MAD (94 atoms): 604 s on 16 vCPUs (AMD EPYC).", "a search for a step's saddles with the learned potential PET-MAD (94 atoms): 1,124 s on 16 vCPUs (AMD EPYC).", "rev-vdW-DF2 search for a saddle and its ends in our DFT code, with the learned potential PET-MAD choosing the steps (94 atoms): 759 s on 16 vCPUs (Intel Xeon).", "rev-vdW-DF2 relaxation of a slab in our DFT code (84 atoms): 22 s on 16 vCPUs (AMD EPYC).", "rev-vdW-DF2 single point on a slab in our DFT code, with a search for lower electronic states, 3 runs (84 to 94 atoms): 16 to 243 s each on 16 vCPUs (AMD EPYC).", "r²SCAN+rVV10 single point on a slab in our DFT code, with a search for lower electronic states, 2 runs (84 to 94 atoms): 87 to 98 s each on 16 vCPUs (AMD EPYC).", "optB88-vdW single point on a slab in our DFT code, with a search for lower electronic states, 2 runs (84 to 94 atoms): 23 to 53 s each on 16 vCPUs (AMD EPYC, Intel Xeon).", "RPBE single point on a slab in our DFT code, with a search for lower electronic states, 2 runs (84 to 94 atoms): 21 to 28 s each on 16 vCPUs (AMD EPYC).", "searches for saddles and their ends with a learned potential, and not DFT (94 atoms): 16 s on one shared H100.", "rev-vdW-DF2 force constants of an adsorbate by finite differences in our DFT code, 2 runs (94 atoms): 350 to 422 s each on 16 vCPUs (AMD EPYC)."]}